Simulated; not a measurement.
{"formula": "AgAu6Zn4", "space_group": "I-42m", "property": "Bader charges", "method": {"name": "r²SCAN, with Bader's analysis of the density", "program": "our DFT code", "known_error": "In our tests on over 100 crystals, our DFT code's and VASP's mean charges of an element differed by 0.01 e in the median, and by about 0.3 e at most, in perchlorates, where our DFT code's match a calculation with all the electrons."}, "notes": ["A Bader charge is not an oxidation state: in a salt it's usually smaller, and in an alloy it also counts how the atoms share the space.", "Our own script averages the atoms' charges, and gives any maximum of the density on a bond between two like atoms of a non-metal or metalloid to those atoms.", "Electrons between the atoms, as in an electride, count as an atom's unless the density has a maximum there.", "The values leave out spin–orbit coupling."], "structure": {"cell": {"a": 5.344, "c": 13.415}, "sites": [["Ag", "2a", 0, 0, 0], ["Au", "4c", 0, 0.5, 0], ["Au", "8i", 0.2313, 0.2313, 0.1747], ["Zn", "8i", 0.2147, 0.2147, 0.3647]], "relaxed_in": "r²SCAN", "starting_structure": "a calculated one from the Alexandria database"}, "values": {"mean_charges_e": {"Ag": 0.13, "Au": -0.42, "Zn": 0.6}, "mean_basin_volumes_Å3": {"Ag": 14.7, "Au": 21.3, "Zn": 12.2}}, "ground_state": {"method": "r²SCAN", "program": "our DFT code", "energy_above_hull_meV_per_atom": 93, "magnetic_order": "none"}, "run_times": {"this_property": ["Our DFT code, r²SCAN single point with Bader charges (11 atoms, 512 k-points): 35 s on 4 vCPUs (AMD EPYC)."]}}